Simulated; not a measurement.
{"formula": "Mg2CdZnO4", "space_group": "I-42m", "property": "doping limits", "method": {"name": "r²SCAN supercells of the charged native defects, at one k-point, corrected for their size, and set against HSE06's band edges", "program": "VASP 6.6.1, with our DFT code for the band edges and the permittivity, and pydefect 0.10.1 for the correction", "known_error": "Where two crystals' limits differed by 0.75 eV or more, the one with the lower value had reached the higher measured carrier density in 26 of 26 p-type pairs, mostly against three oxides, and 36 of 47 n-type ones, and in wide gaps the limits can be too hopeful by 0.7 eV or more."}, "notes": ["A limit is the Fermi level at which the first of these native defects costs nothing, and says nothing of whether a dopant dissolves or is shallow.", "The remaining notes are on the crystal's structure and ground state.", "The gap of an oxide of Zn, Cd, In or tetravalent Sn in r²SCAN is often half the real one."], "caution": "Some of these results are doubtful; see the notes after them.", "values": {"host_band_gap_eV": 2.99, "p_type_limit_above_valence_band_eV": 0.22, "n_type_limit_below_conduction_band_eV": -1.44, "growth_for_these_limits": "the best for each doping"}, "structure": {"cell": {"a": 4.707, "c": 9.241}, "sites": [["Mg", "4d", 0, 0.5, 0.25], ["Cd", "2a", 0, 0, 0], ["Zn", "2b", 0, 0, 0.5], ["O", "8i", 0.2304, 0.2304, 0.3649]], "relaxed_in": "r²SCAN", "starting_structure": "a calculated one from the Alexandria database"}, "ground_state": {"method": "r²SCAN", "program": "our DFT code", "energy_above_hull_meV_per_atom": 99, "magnetic_order": "none"}, "notes_on_the_results": {"notes": ["The limits are from vacancies of Mg, Cd, Zn and O; interstitial Mg, Cd, Zn and O; the antisites O on Mg, O on Cd, O on Zn, Mg on O, Cd on O and Zn on O. Net charges are in brackets, with any spin. With its electrons paired, each is taken at its usual charges, or, if it has none, at growing charges of both signs, up to one that is too great for it, and beyond 4 only as far as its ions' full charges lead. Unpaired electrons are tried where one of those states has a level for them. A listed state needn't be the defect's stable one anywhere in the gap, and at a high charge may include carriers that the host traps beside it. The supercell has 80 atoms, and its images lie 10.4 Å apart. There, at one mean-value k-point, away from Γ, VASP relaxed 80 defect structures with PBEsol, and then, with r²SCAN, each defect's best at each charge that it held. A relaxation stops, often at its first step in the second functional, once it is predicted to gain under 4 meV more in the first or 8 meV in the second, and that gain is counted. One that runs out of steps may have up to 50 meV left. The size correction (after Kumagai and Oba) uses a static permittivity of 7.2 to 7.5 by axis.", "Aligned by the mean electrostatic potential, HSE06's valence-band top lies 0.83 eV below r²SCAN's, and its conduction-band bottom 0.26 eV above r²SCAN's, whose gap is 1.90 eV with the supercell's settings. The chemical potentials are bounded by the crystal's competing phases, calculated in our DFT code with r²SCAN at 0 K, and by O₂ at 1000 K and 1 bar, with free energies from CODATA and the NIST-JANAF tables. Any lower form of its own formula is ignored. These energies put the crystal 99 meV per atom above its competing phases of other formulas, so it is taken as level with them, which narrows the chemical potentials' range or fixes them. No growth is in equilibrium with so unstable a crystal. Its own atoms' chemical potentials are on average 0.10 eV higher than those that are used, and one element's may be many times that, which could shift a limit either way.", "p-type limit: 0.22 eV, counted from the valence-band top into the gap. With the Fermi level there, interstitial Zn (2+) costs nothing. This is with chemical potentials, counted from the elements at 0 K, of −4.85 eV for Mg, −1.41 eV for Cd, −2.17 eV for Zn and −1.10 eV for O, in equilibrium with O₂ gas at 1000 K and 1 bar, solid CdO from the Materials Project, solid MgO from the Materials Project and solid ZnO from the Materials Project.", "In that growth, with the Fermi level at the valence-band top, the formation energies, in the order in which the donors would pin it, are −0.44 eV for interstitial Zn (2+), −0.07 eV for interstitial Mg (2+), −0.03 eV for the O vacancy (2+), 1.23 eV for Cd on O (4+), 0.91 eV for interstitial Cd (2+), 1.86 eV for Zn on O (4+), 1.53 eV for Cd on O (3+, spin 1/2), 1.85 eV for Zn on O (3+, spin 1/2), 2.51 eV for Mg on O (4+), 1.91 eV for Cd on O (2+), 2.91 eV for Mg on O (3+, spin 1/2), 2.04 eV for Zn on O (2+), 1.50 eV for the O vacancy (+, spin 1/2), 3.62 eV for Mg on O (2+), 4.37 eV for O on Mg (2+), 3.22 eV for interstitial Cd (+, spin 1/2), 4.53 eV for O on Mg (+, spin 1/2), 4.65 eV for O on Zn (+, spin 1/2) and 4.68 eV for O on Cd (+, spin 1/2). Interstitial Zn (2+) has 4 O at 1.97 Å.", "n-type limit: −1.44 eV, counted from the conduction-band bottom into the gap, and so inside the band. Only with the Fermi level there would the Mg vacancy (2−) cost nothing. This is with chemical potentials, counted from the elements at 0 K, of −3.43 eV for Mg, 0.00 eV for Cd, −0.76 eV for Zn and −2.51 eV for O, in equilibrium with elemental Cd, solid CdO from the Materials Project, solid MgO from the Materials Project and solid ZnO from the Materials Project.", "In that growth, with the Fermi level at the conduction-band bottom, the formation energies, in the order in which the acceptors would pin it, are 2.87 eV for the Mg vacancy (2−), 2.98 eV for the Cd vacancy (2−), 3.57 eV for the Zn vacancy (2−), 4.12 eV for interstitial O (2−), 6.51 eV for O on Mg (2−), 6.54 eV for O on Cd (2−), 7.25 eV for O on Zn (2−), 3.92 eV for the Cd vacancy (−, spin 1/2), 3.94 eV for interstitial O (−, spin 1/2), 3.97 eV for the Mg vacancy (−, spin 1/2), 4.46 eV for the Zn vacancy (−, spin 1/2), 6.87 eV for O on Mg (−, spin 1/2), 6.98 eV for O on Cd (−, spin 1/2) and 7.80 eV for O on Zn (−, spin 1/2). Where a defect costs more at a greater charge, by these energies it never takes that charge with the Fermi level in the gap. Around the Mg vacancy (2−), its 4 nearest O (at first 1.98 Å away) move about 0.35 Å outwards.", "HSE06 often falls short in a gap this wide. DD-RSH-CAM, a hybrid whose exact exchange follows the crystal's screening in r²SCAN, puts the band edges 4.6 eV apart, by our DFT code and without spin–orbit coupling. In oxides that is often 0.5 eV or more too wide. With its edges in place of HSE06's, the same defects would give a p-type limit of 1.48 eV and an n-type limit of −1.13 eV. In our tests on four oxides and nitrides, published n-type limits lay within about 0.2 eV of DD-RSH-CAM's, and three p-type ones between the two hybrids'.", "O on Mg (4+), O on Mg (3+), O on Cd (2+), O on Cd (4+), O on Cd (3+) and O on Zn (2+) are left out, since each doesn't hold that charge here, and takes electrons from the valence band or from distant atoms. O on Mg (4−), O on Mg (3−), O on Cd (4−), O on Cd (3−), O on Zn (4−), O on Zn (3−), Mg on O (2−), Mg on O (−), Cd on O (2−), Cd on O (−), Zn on O (2−) and Zn on O (−) are left out, since each doesn't hold that charge here, and gives electrons to the conduction band or to distant atoms. Whether a defect holds a charge was tested only in PBEsol or r²SCAN, so a state that is left out might be held with the Fermi level between r²SCAN's band edge and HSE06's. Both limits lie beyond r²SCAN's own band edges, so such a state could pin the Fermi level sooner. Far inside a band, a charge state that wasn't calculated can form first. So may one that the defect doesn't hold at the band's edge. Such a limit can therefore be too hopeful, by up to about 1 eV."]}, "run_times": {"this_property": ["Our DFT code, r²SCAN single point (8 atoms, 5×5×5 k-mesh): 4 s on 4 vCPUs (AMD EPYC 9R45).", "Our DFT code, HSE06 single point with band energies (8 atoms, 5×5×5 k-mesh, bands at 1 k-point): 26 s on 16 vCPUs (Intel Xeon).", "Our DFT code, r²SCAN single point with band energies (8 atoms, 6×6×6 k-mesh, bands at 4 k-points): 7 s on 4 vCPUs (Intel Xeon).", "Our DFT code, r²SCAN DFPT Γ-point phonons, permittivity and Born charges with their ground state (8 atoms, 128 k-points, further k-points of its own for the field's response): 39 s on 4 vCPUs (AMD EPYC).", "pydefect, finite-size charge corrections, 114 runs: 1 to 3 s each on 4 vCPUs, summing to 4.4 min.", "Our DFT code, r²SCAN DFPT permittivity and Born charges with their ground state (8 atoms, 128 k-points, further k-points of its own for the field's response): 32 s on 4 vCPUs (AMD EPYC).", "Our DFT code, RPA@r²SCAN dielectric matrix at one q-point with its ground state (8 atoms, 9 k-points, 919 empty bands, 150 eV screening cutoff): 16 s on 16 vCPUs (Intel Xeon).", "Our DFT code, DD-RSH-CAM single point (8 atoms, 5×5×5 k-mesh): 21 s on 16 vCPUs (Intel Xeon).", "Our DFT code, DD-RSH-CAM's screened stand-in single point with band energies (8 atoms, 5×5×5 k-mesh, bands at 1 k-point): 25 s on 16 vCPUs (Intel Xeon).", "Its runs, timed or not, include those on the perfect crystal, and any on an element, but not those behind its hull of competing phases."]}}